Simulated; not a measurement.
{"formula": "BiI2Br", "space_group": "C2/m", "property": "lattice thermal conductivity", "of": {"temperature_K": 300}, "method": {"name": "the phonons' Boltzmann equation with three-phonon, four-phonon and isotope scattering, and wave-like tunnelling between branches, on forces from r²SCAN+rVV10", "program": "The DFT code, phono3py 4.13 and FourPhonon 1.3, with our own scripts for the force constants", "known_error": "In our test of r²SCAN+rVV10 near 300 K on 14 crystals of layers or chains, and none of molecules, it was typically a factor of 1.4 from the measured value, and mostly too high."}, "notes": ["I and Br are ordered here on sites with like surroundings, over which a real sample may mix them at random. The conductivity is the ordered model's. Scattering by disorder is left out, so the disordered alloy's may be several times lower, above all where it mixes unlike masses.", "The conductivity is a mean over directions, for the perfect lattice as it is at 0 K, whether or not that survives to this temperature.", "The force constants were fitted to the forces in 178 randomly displaced supercells, with Born charges found by perturbation theory with r²SCAN.", "Across weak bonds the value is the least sure: in three layered crystals, other random supercells moved it by 11 to 24%, and the ratio of the best direction to the worst by up to 37%.", "The strongest bonds set the cubic forces' share, which says little of a loosely held atom.", "The carriers' medians are weighted by the heat that each mode carries, and that of the free path needn't be the product of the other two. These medians follow whichever modes still carry the heat, so more scattering can raise them.", "Branches are counted from the lowest at each wavevector.", "The phonons' mesh has 1,210 wavevectors, and a listed mode's share of the heat is that of all its equivalent wavevectors together. The modes nearest Γ also stand for the longer waves that the mesh misses, so their shares, and those of the lowest frequencies, depend on the mesh. The four-phonon rates are sampled at random, so the lifetime and share of a mode that is scattered mostly that way can be far off.", "Tunnelling between branches is in the conductivity, and is left out of the shares of the heat and of the medians.", "Wavevectors q are in the reciprocal axes of the conventional cell. After ≡ comes the shortest equivalent one.", "The vibrations are calculated without spin–orbit coupling, which can shift them with such heavy atoms.", "The remaining notes are on the crystal's structure and ground state.", "Without spin–orbit coupling, the gap in r²SCAN+rVV10 of a compound of Pb, Bi or Po can be far wider than the real one, as it is in PbTe and Bi₂Te₃.", "With spin–orbit coupling a gap in r²SCAN+rVV10 is usually too narrow, so it needn't be nearer the real one than the gap without."], "caution": "Some of these results are doubtful; see the notes after them.", "values": {"conductivity_W_per_m_K": 0.49, "conductivity_by_axis_W_per_m_K": {"a": 0.6, "b": 0.53, "c": 0.36}, "principal_conductivities_W_per_m_K": [0.33, 0.53, 0.6], "isotopically_pure_conductivity_W_per_m_K": 0.49, "conductivity_in_100_nm_grains_W_per_m_K": 0.42, "conductivity_by_axis_within_one_100_nm_grain_W_per_m_K": {"a": 0.53, "b": 0.46, "c": 0.31}, "frequency_below_which_heat_is_carried_in_100_nm_grains_cm-1": {"50%": 22, "90%": 109}, "percent_of_heat_by_the_lowest_three_branches_in_100_nm_grains": 66, "lattice_thermal_diffusivity_mm2_per_s": 0.49, "isochoric_heat_capacity_MJ_per_m3_K": 1.0, "heat_carriers": {"median_free_path_nm": 8.2, "median_speed_km_per_s": 0.97, "median_lifetime_ps": 8.0, "percent_of_heat_capacity_that_carries_half_the_heat": 2.4}, "frequency_below_which_heat_is_carried_cm-1": {"50%": 20, "90%": 98}, "percent_of_heat_by_frequency_cm-1": {"0 to 20": 51, "20 to 40": 28, "40 to 60": 9, "60 to 80": 1, "80 to 100": 2, "100 to 120": 3, "120 to 140": 4, "over 140": 3}, "percent_of_heat_by_branch": {"1": 21, "2": 25, "3": 25, "4": 4, "5": 3, "6": 2, "7 to 24": 20}, "modes_that_carry_the_most_heat": [{"branch": 3, "at": "q = (0, 1/5, 0)", "equivalent_wavevectors": 2, "frequency_cm-1": 12, "speed_km_per_s": 2.2, "lifetime_ps": 28, "percent_of_heat": 1.6}, {"branch": 3, "at": "q = (1/11, 0, 0)", "equivalent_wavevectors": 2, "frequency_cm-1": 8, "speed_km_per_s": 1.8, "lifetime_ps": 57, "percent_of_heat": 1.5}, {"branch": 3, "at": "q = (1/11, 1/5, 0)", "equivalent_wavevectors": 4, "frequency_cm-1": 14, "speed_km_per_s": 2.0, "lifetime_ps": 22, "percent_of_heat": 1.5}, {"branch": 3, "at": "q = (0, 1/5, 1/11)", "equivalent_wavevectors": 4, "frequency_cm-1": 13, "speed_km_per_s": 2.0, "lifetime_ps": 20, "percent_of_heat": 1.5}, {"branch": 3, "at": "q = (0, 0, 1/11)", "equivalent_wavevectors": 2, "frequency_cm-1": 8, "speed_km_per_s": 1.8, "lifetime_ps": 54, "percent_of_heat": 1.4}, {"branch": 3, "at": "q = (1/11, 1/5, −1/11)", "equivalent_wavevectors": 4, "frequency_cm-1": 14, "speed_km_per_s": 1.9, "lifetime_ps": 18, "percent_of_heat": 1.1}, {"branch": 1, "at": "q = (1/11, 0, 0)", "equivalent_wavevectors": 2, "frequency_cm-1": 4, "speed_km_per_s": 0.89, "lifetime_ps": 170, "percent_of_heat": 1.1}, {"branch": 2, "at": "q = (0, 1/5, 1/11)", "equivalent_wavevectors": 4, "frequency_cm-1": 8, "speed_km_per_s": 1.3, "lifetime_ps": 37, "percent_of_heat": 1.1}], "heat_capacity_weighted_anharmonic_linewidth_percent_of_frequency": 4.6, "cubic_forces_at_classical_thermal_displacements_percent_of_harmonic": 23, "four_phonon_percent_of_heat_carrying_phonons_scattering": 15, "tunnelling_percent_of_conductivity": 17}, "structure": {"cell": {"a": 7.486, "b": 12.692, "c": 7.314, "beta": 109.47}, "sites": [["Bi", "4g", 0, 0.1646, 0], ["I", "8j", 0.2513, 0.1653, 0.7403], ["Br", "4i", 0.2279, 0, 0.2448]], "relaxed_in": "r²SCAN+rVV10", "starting_structure": "a guess, made by putting other elements into another crystal's structure, and relaxing or resizing it with learned potentials"}, "ground_state": {"method": "r²SCAN+rVV10", "program": "dft", "energy_above_hull_meV_per_atom": 8, "magnetic_order": "none"}, "notes_on_the_results": {"notes": ["The direction of the lowest principal value lies 2° from the normal to a and b.", "The conductivity would be 16% higher without four-phonon scattering, and 1% lower in the relaxation-time approximation.", "Our own correction for the longest sound waves, which phono3py's mesh samples poorly, gives 7% of the conductivity.", "The grains' walls are taken to scatter every phonon. The conductivity in grains includes 0.08 W/(m K) of tunnelling, which was calculated again with the walls' scattering added to the modes' widths. The values by axis within one grain include tunnelling.", "Tunnelling isn't calculated again for the mean values without four-phonon scattering and with one isotope of each element, but is held at 0.08 W/(m K).", "By the fitted force constants, the lowest optical mode at Γ is 33 cm⁻¹, with 91% of its kinetic energy on I; and the lowest mode of the waves that double the cell, at the zone-boundary point q = (1, 0, 0) ≡ (0, 1, 0), is 8 cm⁻¹, with 75% of its kinetic energy on I and 21% on Bi. Under 40 cm⁻¹ the fit can be off by tens of cm⁻¹, and can hide a weak instability. A mode can be low because its atoms are heavy, so these shares needn't show which atom is held most loosely.", "At 300 K its phonons are strongly damped. Heat then also shifts their frequencies, which is left out, and can change the value by a third or more.", "A separate calculation of its harmonic spectrum, by frozen waves, found no imaginary mode at its own wavevectors."]}, "run_times": {"this_property": ["Drawing of randomly displaced supercells: 1 s on 4 vCPUs (AMD EPYC).", "r²SCAN+rVV10 single point, 42 runs: from 6 s to 26 s (both of those: 40 atoms, 4 k-points) on 16 vCPUs, summing to 9.3 min.", "r²SCAN+rVV10 single point, 140 runs: from 14 s (24 atoms, 2 k-points) to 51 s (32 atoms, 4 k-points) on 4 vCPUs (Intel Xeon), summing to 71 min.", "r²SCAN DFPT permittivity and Born charges with their ground state (8 atoms, 60 k-points, further k-points of its own for the field's response): 33 s on 16 vCPUs (Intel Xeon).", "phono3py and FourPhonon, phonon Boltzmann transport with three-phonon scattering and randomly sampled four-phonon processes, after a fit of force constants to given forces (8 atoms, 1,210 three-phonon q-points): 10 min on 16 vCPUs (Intel Xeon).", "Together these used 10 vCPU-hours."]}}